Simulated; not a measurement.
{"formula": "In5S4", "space_group": "Pa-3", "property": "Bader charges", "method": {"name": "r²SCAN+rVV10, with Bader's analysis of the density", "program": "our DFT code", "known_error": "In our tests on over 100 crystals, our DFT code's and VASP's mean charges of an element differed by 0.01 e in the median, and by about 0.3 e at most, in perchlorates, where our DFT code's match a calculation with all the electrons."}, "notes": ["Sites are numbered by element in the order of the structure's list, and are given only where an element's atoms differ by 0.05 e or more.", "A Bader charge is not an oxidation state: in a salt it's usually smaller, and in an alloy it also counts how the atoms share the space.", "Our own script averages the atoms' charges, and gives any maximum of the density on a bond between two like atoms of a non-metal or metalloid to those atoms."], "caution": "The crystal's structure or ground state is in some doubt; see the notes after the results.", "values": {"mean_charges_e": {"In": 0.74, "S": -0.93}, "charges_of_unlike_sites_e": {"In1": 0.0, "In2": 1.06, "In3": 0.89, "S1": -0.89, "S2": -0.94}, "mean_basin_volumes_Å3": {"In": 23.8, "S": 30.4}}, "structure": {"cell": {"a": 12.439}, "sites": [["In", "8c", 0.0789, 0.0789, 0.0789], ["In", "8c", 0.2199, 0.2199, 0.2199], ["In", "24d", 0.0334, 0.5792, 0.728], ["S", "8c", 0.4224, 0.4224, 0.4224], ["S", "24d", 0.0854, 0.7284, 0.169]], "relaxed_in": "r²SCAN+rVV10", "starting_structure": "a calculated one from the Materials Project"}, "ground_state": {"method": "r²SCAN+rVV10", "program": "our DFT code", "energy_above_hull_meV_per_atom": 94, "magnetic_order": "none"}, "notes_on_the_results": {"notes": ["The remaining notes are on the crystal's structure and ground state.", "The crystal's relaxation moved far from the starting structure.", "In r²SCAN+rVV10, a gap as narrow as this crystal's is often half the real one, or less."]}, "run_times": {"this_property": ["Our DFT code, r²SCAN+rVV10 single point with Bader charges (72 atoms, 3×3×3 k-mesh): 58 s on 16 vCPUs (AMD EPYC)."]}}